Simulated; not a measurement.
{"formula": "Na2PdC2", "space_group": "P-3m1", "property": "orbital make-up of the electronic states", "method": {"name": "r²SCAN, with Löwdin's projections of the states", "program": "our DFT code", "known_error": "In our tests on 61 crystals, our DFT code and VASP agreed within 0.05 eV on a centre and 1 point on a share nine times in ten, but another choice of orbitals often changes a share by 10 to 60% of itself, and typically moves a centre by 0.1 eV, or by 0.3 for an early metal's d and 0.7 for a metal's p."}, "notes": ["Our DFT code projects the states on free atoms' orbitals, made orthogonal by Löwdin's method, and our own script averages over energy, so counts and shares are approximate.", "A shell's centre is the mean energy of the middle 80% of its filled states, over all its element's atoms, and its marks are the means around their 10% and 90% points. Its count includes its share of the bonds, so a formally empty shell has one too.", "Energies are from the valence-band top, and states are counted down to −12 eV, or −17 for C 2p. A shell may have gaps between its marks, so its centre is a mean and needn't be a level. Weight in a distant band can pull a mark far out, and the centre too.", "The shares of the highest filled and the lowest empty state are means over any states that are degenerate with them. Those within 0.3 eV can differ, since a flatter band nearby can outweigh that state.", "The remaining notes are on the crystal's structure and ground state.", "In an intermetallic compound, boride, carbide or silicide of a transition metal, the gap in r²SCAN can be too wide as well as too narrow."], "caution": "Some of these results are doubtful; see the notes after them.", "values": {"filled_shells": {"Pd 4d": {"electrons_per_atom": 9.3, "centre_eV": -1.5, "lower_mark_eV": -4.1, "upper_mark_eV": -0.4}, "C 2p": {"electrons_per_atom": 3.3, "centre_eV": -3.46, "lower_mark_eV": -8.7, "upper_mark_eV": -0.8}}, "shares_within_0.3_eV_of_the_valence_band_top_percent": {"Pd 4d": 59, "C 2p": 27, "the rest": 15}, "shares_within_0.3_eV_of_the_conduction_band_bottom_percent": {"C 2p": 37, "Pd 4d": 4, "the rest": 60}, "shares_of_the_highest_filled_state_percent": {"Pd 4d": 61, "C 2p": 38, "the rest": 1}, "shares_of_the_lowest_empty_state_percent": {"C 2p": 37, "the rest": 63}}, "structure": {"cell": {"a": 4.44, "c": 5.245}, "sites": [["Na", "2d", "1/3", "2/3", 0.2812], ["Pd", "1a", 0, 0, 0], ["C", "2c", 0, 0, 0.3799]], "relaxed_in": "r²SCAN", "starting_structure": "a calculated one from the Materials Project"}, "ground_state": {"method": "r²SCAN", "program": "our DFT code", "energy_above_hull_meV_per_atom": 23, "magnetic_order": "none"}, "notes_on_the_results": {"notes": ["The rest of the states lies in shells that aren't named, such as most elements' outer s, or in no orbital, as between the atoms. At the conduction-band bottom it is so large that the named shells are a poor description. Most metals' empty p shells aren't projected on, so their neighbours' counts and shares take in part of that weight."]}, "run_times": {"this_property": ["Our DFT code, r²SCAN single point with density of states (5 atoms, 245 k-points, 2,475-point k-mesh for the density of states): 12 s on 4 vCPUs (AMD EPYC)."]}}